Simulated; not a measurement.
{"formula": "RhPt6Cu", "space_group": "C2/m", "property": "orbital make-up of the electronic states", "method": {"name": "r²SCAN, with Löwdin's projections of the states", "program": "our DFT code", "known_error": "In our tests on 61 crystals, our DFT code and VASP agreed within 0.05 eV on a centre and 1 point on a share nine times in ten, but another choice of orbitals often changes a share by 10 to 60% of itself, and typically moves a centre by 0.1 eV, or by 0.3 for an early metal's d and 0.7 for a metal's p."}, "notes": ["Our DFT code projects the states on free atoms' orbitals, made orthogonal by Löwdin's method, and our own script averages over energy, so counts and shares are approximate.", "A shell's centre is the mean energy of the middle 80% of its filled states, over all its element's atoms, and its marks are the means around their 10% and 90% points. Its count includes its share of the bonds, so a formally empty shell has one too.", "Energies are from the Fermi level, and states are counted down to −12 eV. A shell may have gaps between its marks, so its centre is a mean and needn't be a level. Weight in a distant band can pull a mark far out, and the centre too.", "Densities of states are of both spins, and are converged to about 5%, except beside narrow peaks and in dips. Those at the Fermi level are averaged over about 0.1 eV, so beside a steep edge they take in its tail.", "The rest of the states lies in shells that aren't named, such as most elements' outer s, or in no orbital, as between the atoms. Most metals' empty p shells aren't projected on, so their neighbours' counts and shares take in part of that weight.", "These states are calculated without spin–orbit coupling, which would split Pt 5d.", "The remaining notes are on the crystal's structure and ground state.", "The magnetic orders were compared without spin–orbit coupling, which is strong on Rh, and can change which is lowest.", "r²SCAN can give a metal moments that are too large, or that the real one lacks, and can choose the wrong order."], "structure": {"cell": {"a": 8.712, "b": 3.889, "c": 7.772, "beta": 116.6}, "sites": [["Rh", "2a", 0, 0, 0], ["Pt", "4i", 0.2479, 0, 0.8709], ["Pt", "4i", 0.2501, 0, 0.378], ["Pt", "4i", 0.4993, 0, 0.2521], ["Cu", "2c", 0, 0, 0.5]], "relaxed_in": "r²SCAN", "starting_structure": "a calculated one from the Alexandria database"}, "values": {"filled_shells": {"Rh 4d": {"electrons_per_atom": 8.2, "centre_eV": -2.72, "lower_mark_eV": -5.8, "upper_mark_eV": -0.4}, "Pt 5d": {"electrons_per_atom": 8.9, "centre_eV": -3.5, "lower_mark_eV": -6.1, "upper_mark_eV": -0.7}, "Cu 3d": {"electrons_per_atom": 9.7, "centre_eV": -2.36, "lower_mark_eV": -4.2, "upper_mark_eV": -1.0}}, "states_at_the_fermi_level_per_eV_per_atom": 1.31, "mean_states_per_eV_per_atom_in_ranges_from_the_fermi_level": {"−1.5 to 0 eV": 1.3, "−0.3 to 0 eV": 1.38, "0 to 0.3 eV": 1.11, "0 to 1.5 eV": 0.58}, "shares_at_the_fermi_level_percent": {"Pt 5d": 76, "Rh 4d": 16, "Cu 3d": 3, "the rest": 5}, "states_at_the_fermi_level_per_eV_per_atom_of_its_element": {"Rh 4d": 1.66, "Pt 5d": 1.32, "Cu 3d": 0.33}}, "ground_state": {"method": "r²SCAN", "program": "our DFT code", "energy_above_hull_meV_per_atom": 28, "magnetic_order": "ferromagnetic"}, "notes_on_the_results": {"notes": ["Within 1.5 eV of the Fermi level the density of states, per eV and atom and averaged over about 0.1 eV, is highest (1.40) at −0.25 eV. Within 1.5 eV of the Fermi level it is lowest (0.28) at the upper end of that range."]}, "run_times": {"this_property": ["Our DFT code, r²SCAN single point with density of states (8 atoms, 11×11×11 k-mesh, 19×19×19 k-mesh for the density of states, spin-polarised): 7.0 min on 16 vCPUs (Intel Xeon)."]}}